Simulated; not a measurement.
{"formula": "Mg3IrSi3", "space_group": "C2/m", "property": "Bader charges", "method": {"name": "r²SCAN, with Bader's analysis of the density", "program": "our DFT code", "known_error": "In our tests on over 100 crystals, our DFT code's and VASP's mean charges of an element differed by 0.01 e in the median, and by about 0.3 e at most, in perchlorates, where our DFT code's match a calculation with all the electrons."}, "notes": ["Sites are numbered by element in the order of the structure's list, and are given only where an element's atoms differ by 0.05 e or more.", "A Bader charge is not an oxidation state: in a salt it's usually smaller, and in an alloy it also counts how the atoms share the space.", "Our own script averages the atoms' charges, and gives any maximum of the density on a bond between two like atoms of a non-metal or metalloid to those atoms.", "Electrons between the atoms, as in an electride, count as an atom's unless the density has a maximum there.", "The values leave out spin–orbit coupling."], "values": {"mean_charges_e": {"Mg": 1.61, "Ir": -2.6, "Si": -0.74}, "charges_of_unlike_sites_e": {"Si1": 0.44, "Si2": -1.51, "Si3": -1.16}, "mean_basin_volumes_Å3": {"Mg": 6.3, "Ir": 29.4, "Si": 24.4}}, "structure": {"cell": {"a": 9.593, "b": 4.049, "c": 13.198, "beta": 108.74}, "sites": [["Mg", "4i", 0.0259, 0, 0.3786], ["Mg", "4i", 0.1045, 0, 0.9153], ["Mg", "4i", 0.2509, 0, 0.2388], ["Ir", "4i", 0.2557, 0, 0.6091], ["Si", "4i", 0.3667, 0, 0.4645], ["Si", "4i", 0.3923, 0, 0.9251], ["Si", "4i", 0.4635, 0, 0.7686]], "relaxed_in": "r²SCAN", "starting_structure": "a calculated one from the Alexandria database"}, "ground_state": {"method": "r²SCAN", "program": "our DFT code", "energy_above_hull_meV_per_atom": 48, "magnetic_order": "none"}, "run_times": {"this_property": ["Our DFT code, r²SCAN single point with Bader charges (14 atoms, 400 k-points): 14 s on 16 vCPUs (AMD EPYC)."]}}